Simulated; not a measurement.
{"formula": "MgZr3Ti", "space_group": "C2/m", "property": "plasma frequency and Fermi velocity", "method": {"name": "r²SCAN", "program": "The DFT code and BoltzTraP2 26.3.1", "known_error": "In our tests on 28 metals, its plasma frequencies missed the measured ones by 13% in the median and were mostly too high, most of all in the magnets Fe and FeSn, at 1.7 and 2.6 times the measured."}, "notes": ["BoltzTraP2 interpolated the bands from 828 irreducible k-points. The sums over the Fermi surface are at 300 K, without spin–orbit coupling. The plasma frequency is Drude's, unscreened. All electrons are taken to have one mean free path λ, which isn't calculated. Correlations that make electrons heavier are left out."], "structure": {"cell": {"a": 19.591, "b": 3.141, "c": 7.349, "beta": 104.71}, "sites": [["Mg", "4i", 0.0185, 0, 0.2156], ["Zr", "4i", 0.1861, 0, 0.3785], ["Zr", "4i", 0.3769, 0, 0.988], ["Zr", "4i", 0.4092, 0, 0.4078], ["Ti", "4i", 0.2168, 0, 0.8243]], "relaxed_in": "r²SCAN", "starting_structure": "a calculated one from the Alexandria database"}, "values": {"plasma_frequency_eV": 2.3, "rms_fermi_velocity_1e5_m_per_s": 2.32, "resistivity_times_mean_free_path_1e-16_ohm_m2": 23.4, "lowest_plasma_frequency_eV": 1.74, "highest_plasma_frequency_eV": 2.78, "resistivity_times_mean_free_path_along_best_axis_1e-16_ohm_m2": 16.5, "resistivity_times_mean_free_path_along_worst_axis_1e-16_ohm_m2": 37.2}, "ground_state": {"method": "r²SCAN", "program": "dft", "energy_above_hull_meV_per_atom": 57, "magnetic_order": "none"}, "notes_on_the_results": {"notes": ["The plasma frequency is 2.78 eV along b, 2.26 at 7° from the normal to the ab plane and 1.74 at 7° from a, with a root mean square of 2.30. On their own k-mesh, these sums have 0.82 states per eV and atom at the Fermi level.", "The resistivity times λ is 16.5 × 10⁻¹⁶ Ω m² along b, 24.7 at 7° from the normal to the ab plane and 37.2 at 7° from a, with a harmonic mean of 23.4."]}, "run_times": {"this_property": ["r²SCAN single point with band energies, 5 runs (10 atoms, 225 k-points): from 10 s (bands at 112 k-points) to 24 s (bands at 828 k-points) on 16 vCPUs (AMD EPYC), summing to 91 s.", "BoltzTraP2, band interpolation and Boltzmann transport, 3 runs (10 atoms, 8 bands): from 3 s (112 irreducible k-points) to 5 s (828 irreducible k-points) on 4 vCPUs (AMD EPYC), summing to 12 s.", "Together these used 25 vCPU-minutes."]}}